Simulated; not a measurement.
{"formula": "VCrAs4", "space_group": "Cm", "property": "magnetic ground state among collinear orders", "method": {"name": "r²SCAN", "program": "dft", "known_error": "On metals of V to Ni other than oxides and halides in our tests, it told rightly whether a magnet has a net moment or is an antiferromagnet in 82 of 96, made strong magnets' net moments 14% too large on average, and gave moments to 13 of 22 that have no magnetic order. Its competing phases and elements may have used any of our builds. Put on one zero, their energies agreed within 0.13 meV per atom in nine of ten, but about one magnetic run in fifty ended in another state."}, "notes": ["The moments are spins alone, and a site's is that within a sphere whose radius is about 0.4 of its atom's shortest bond.", "A label such as As1 counts that element's sites, in the structure's order.", "r²SCAN puts the magnetic metals Cr, Fe and Co too low in energy beside many of their compounds, so one that has been made can seem unstable, most of all where that element is among its competing phases.", "Plain r²SCAN's moments in the antiferromagnetic metals that we tested were about right where the measured ones are large, but 1 to 2 μB too high where those are about 2 μB or less. Plain r²SCAN also gives moments, small or large, to many metals that have no magnetic order."], "caution": "Some of these results are doubtful; see the notes after them.", "values": {"magnetic_order": "antiferromagnetic", "kind_of_order_is_decided_in_this_method": true, "net_moment_μB_per_formula_unit": 0.0, "site_moments_μB": {"V": [0.33, -0.33, 0.2, -0.2], "Cr": [2.19, -2.19, 2.15, -2.15], "As1": [0.07, -0.07, 0.02, -0.02], "As2": [0.05, -0.05], "As3": [0.05, -0.05], "As4": [0.1, -0.1, 0.02, -0.02]}, "list_of_orders": [{"order": "the ground state's order (spins opposed in half of the Cr–Cr pairs at 3.33 Å, 3/4 at 4.78 Å, 1/4 at 6.70 Å and half at 7.44 Å)", "energy_meV_per_magnetic_atom": -51}, {"order": "spins opposed in none of the Cr–Cr pairs at 3.33 Å, all at 4.78 Å, half at 6.70 Å and all at 7.44 Å", "energy_meV_per_magnetic_atom": -50}, {"order": "spins opposed in half of the Cr–Cr pairs at 3.33 Å, 3/4 at 4.78 Å, 1/4 at 6.70 Å and all at 7.44 Å", "energy_meV_per_magnetic_atom": -49}, {"order": "spins opposed in none of the Cr–Cr pairs at 3.33 Å, all at 4.78 Å, 3/4 at 6.70 Å and half at 7.44 Å", "energy_meV_per_magnetic_atom": -38}, {"order": "spins opposed in all of the Cr–Cr pairs at 3.33 Å, half at 4.78 Å, half at 6.70 Å and none at 7.44 Å", "energy_meV_per_magnetic_atom": -24}, {"order": "parallel spins", "energy_meV_per_magnetic_atom": 0}]}, "structure": {"cell": {"a": 8.997, "b": 3.337, "c": 7.46, "beta": 120.05}, "sites": [["V", "2a", 0, 0, 0], ["Cr", "2a", 0.3138, 0, 0.3974], ["As", "2a", 0.0054, 0, 0.6597], ["As", "2a", 0.3017, 0, 0.7314], ["As", "2a", 0.5574, 0, 0.2928], ["As", "2a", 0.7484, 0, 0.0895]], "relaxed_in": "r²SCAN", "starting_structure": "a calculated one from the Open Quantum Materials Database"}, "ground_state": {"method": "r²SCAN", "program": "dft", "energy_above_hull_meV_per_atom": 105}, "notes_on_the_results": {"notes": ["By their coarse meshes of k-points, the list's energies can be several meV off.", "Spins are opposed in half of the Cr–Cr pairs at 3.34 Å and in 3/4 at 4.80 Å.", "This is the lowest state found from 16 collinear starts. The list's distances and energies, per Cr, are from rougher runs with fewer k-points, on the structure relaxed from parallel spins. With the two compared states relaxed and with the full k-points, this state lies 79 meV per Cr below parallel spins. The list leaves out further states, from −34 up.", "By our own fit to the orders' energies, the couplings compete. So a non-collinear order, which this search leaves out, may be lower.", "In its magnetic order, a distortion shifts atoms by up to 0.08 Å, which is averaged out in the structure that is given."]}}